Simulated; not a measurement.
{"formula": "SnN2Se2", "space_group": "C2/m", "property": "surface energy and band edges", "of": {"face": "(1 0 0)", "termination": "Se, with N at 0.52 Å beneath it as cut"}, "method": {"name": "r²SCAN+rVV10 on a slab, with HSE06 for the band edges that are marked so", "program": "dft", "known_error": "In our tests on ten faces, ionisation energies were on average 0.4 eV off in HSE06 and 0.8 in r²SCAN, and up to 1.1 and 1.7 too low (MgO), and seven faces' affinities 0.3 and 0.4 eV off on average, and up to 0.9 and 1.2; the surface energy is untested."}, "notes": ["The band edges are the crystal's own, and leave out the face's states in the gap.", "Layers, chains or molecules can stay where the learned potential left them, with forces under the limit, so the outer atoms' moves are unsure.", "The cut breaks 5.3 Sn–Se (2.71 Å) bonds per nm², for the two new faces together.", "The slab is bare and stoichiometric. A learned potential (PET-OMat) chose its cut and starting positions, from which r²SCAN+rVV10 relaxed it, with its middle held. A reconstruction may have been missed.", "The values leave out spin–orbit coupling."], "caution": "The crystal's structure or ground state is in some doubt; see the notes after the results.", "values": {"surface_energy_J_per_m2": 0.3, "ionisation_energy_eV": 6.54, "electron_affinity_eV": 5.49, "ionisation_energy_hse06_eV": 6.77, "electron_affinity_hse06_eV": 5.33, "gap_at_face_eV": 0.89, "filled_surface_states_above_valence_top_eV": 0.17, "tensile_surface_stress_averaged_over_directions_N_per_m": 0.4, "outer_atoms_move_out_from_slab_middle_A": {"Se": 0.36}}, "structure": {"cell": {"a": 6.612, "b": 3.814, "c": 9.873, "beta": 97.88}, "sites": [["Sn", "2a", 0, 0, 0], ["N", "4i", 0.0544, 0, 0.463], ["Se", "4i", 0.3662, 0, 0.1611]], "relaxed_in": "r²SCAN+rVV10", "starting_structure": "a calculated one from the Alexandria database", "slab": {"atoms": 35, "thickness_A": 22.9, "surface_cell": {"a": 3.81, "b": 9.87, "gamma": 90.0}}}, "ground_state": {"method": "r²SCAN+rVV10", "program": "dft", "energy_above_hull_meV_per_atom": 16, "magnetic_order": "none"}, "notes_on_the_results": {"notes": ["The remaining notes are on the crystal's structure and ground state.", "At its size, the gap in r²SCAN+rVV10 is typically 20 to 40% too narrow, by our tests, and can be under half the real one."]}, "run_times": {"this_property": ["The learned potential PET-OMat, first guess at the structure, which DFT may not use (5 atoms): 9 s on 4 vCPUs (AMD EPYC).", "The learned potential PET-OMat, screening and relaxations of candidate slabs, 3 runs (at most 128 atoms): from 55 s (1 face) to 5.1 min (14 faces) on 16 vCPUs (AMD EPYC), summing to 7.4 min.", "r²SCAN+rVV10 single point, 8 runs: from 8 s (5 atoms, 108 k-points) to 37 s (25 atoms, 8 k-points, cell with vacuum) on 4 vCPUs (Intel Xeon), summing to 2.4 min.", "r²SCAN+rVV10 single point, 3 runs (18 k-points, cell with vacuum): from 16 s (25 atoms) to 28 s (35 atoms) on 16 vCPUs (Intel Xeon), summing to 62 s.", "r²SCAN+rVV10 relaxation in a fixed cell, 5 runs (cell with vacuum): from 10 s (15 atoms, 25 k-points, 2 steps) to 1.9 min (25 atoms, 10 k-points, 19 steps) on 16 vCPUs, summing to 3.2 min.", "r²SCAN+rVV10 single point with band energies, 2 runs (cell with vacuum): 18 s (15 atoms, 36 k-points, bands at 34 k-points) and 42 s (35 atoms, 18 k-points, bands at 21 k-points) on 16 vCPUs (Intel Xeon).", "r²SCAN+rVV10 single point with band energies, 2 runs (5 atoms, bands at 1 k-point): 7 s (72 k-points) and 9 s (144 k-points) on 4 vCPUs (Intel Xeon).", "HSE06 single point with band energies (5 atoms, 144 k-points, bands at 3 k-points): 8 s on 16 vCPUs (AMD EPYC).", "HSE06 single point, 2 runs (cell with vacuum): 19 s (10 atoms, 16 k-points) and 33 s (25 atoms, 8 k-points) on 16 vCPUs.", "Together these used 3.8 vCPU-hours.", "These runs were for 3 cuts of its faces together."]}}